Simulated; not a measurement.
{"formula": "Li2SrThSe4", "space_group": "P2/m", "property": "Bader charges", "method": {"name": "r²SCAN+rVV10, with Bader's analysis of the density", "program": "our DFT code", "known_error": "In our tests on over 100 crystals, our DFT code's and VASP's mean charges of an element differed by 0.01 e in the median, and by about 0.3 e at most, in perchlorates, where our DFT code's match a calculation with all the electrons."}, "notes": ["A Bader charge is not an oxidation state: in a salt it's usually smaller, and in an alloy it also counts how the atoms share the space.", "Our own script averages the atoms' charges, and gives any maximum of the density on a bond between two like atoms of a non-metal or metalloid to those atoms.", "The values leave out spin–orbit coupling.", "The remaining notes are on the crystal's structure and ground state.", "The gap in r²SCAN+rVV10 is typically 20 to 30% too narrow, by our tests."], "values": {"mean_charges_e": {"Li": 0.91, "Sr": 1.48, "Th": 2.23, "Se": -1.38}, "mean_basin_volumes_Å3": {"Li": 4.3, "Sr": 18.5, "Th": 21.9, "Se": 38.5}}, "structure": {"cell": {"a": 6.883, "b": 4.263, "c": 7.371, "beta": 110.11}, "sites": [["Li", "1a", 0, 0, 0], ["Li", "1f", 0, 0.5, 0.5], ["Sr", "1e", 0.5, 0.5, 0], ["Th", "1g", 0.5, 0, 0.5], ["Se", "2m", 0.2394, 0, 0.7316], ["Se", "2n", 0.2396, 0.5, 0.2612]], "relaxed_in": "r²SCAN+rVV10", "starting_structure": "a calculated one from the Alexandria database"}, "ground_state": {"method": "r²SCAN+rVV10", "program": "our DFT code", "energy_above_hull_meV_per_atom": 62, "magnetic_order": "none"}, "run_times": {"this_property": ["Our DFT code, r²SCAN+rVV10 single point with Bader charges (8 atoms, 200 k-points): 23 s on 4 vCPUs (Intel Xeon)."]}}